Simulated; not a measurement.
{"material": "amorphous Si₀.₆Ba₀.₄O₁.₆ on GaN", "family": "amorphous insulators on GaN and silicon carbide", "design": {"channel": "GaN", "host": "Si", "guest": "Ba", "share": 0.4, "nitrogen": 0}, "what": "one cell of amorphous Si₀.₆Ba₀.₄O₁.₆", "formula": "Ba16O64Si24", "method": "Quenched from the melt with the learned potential PET-MAD, which also gave the vibrations, and relaxed with its cell in r²SCAN (our DFT code). The gap with vibrations is from one snapshot, so its difference from the gap at rest is noisy. A gap is at Γ. It passes over one filled level for every 20 anions, and up to as many empty ones that are spread over fewer than ten atoms. The optical permittivity is from r²SCAN in VASP.", "check_against_measurements": {"summary": "Barriers for holes were compared with 18 photoemission values from three groups, mostly of simple oxides on GaN. A change of insulator within one group's values was 0.63 eV off, against 1.03 eV for predicting no change, but among the metal oxides alone it was hardly better than predicting no change. Barriers for electrons failed the same check (1.6 eV off, no better than no change), and oxynitrides, the interface's own dipole and the other properties are unchecked.", "properties": {"barrier for holes": {"bar": "missed, with an error in a change of 0.63 eV, where 0.5 was allowed and predicting no change gives 1.03", "least_change_taken_as_resolved": "0.65 eV"}}, "failed": {"barrier for electrons": "an error in a change of 1.63 eV, against a bar of 0.50 and 1.60 for predicting no change"}}, "known_limit": "Against 12 measured cases on GaN and SiC, ten of this method's conduction edges were within about 0.8 eV, as often high as low. MgO's was about 3 eV too low, and that of an oxide of Al and Ti 1.5 eV too high. So a change in the barrier for electrons between insulators was no better than predicting none.", "caveats": ["By our own rule, a cell is partly crystallised if its cations' strongest Bragg peak is over half a perfect crystal's. Glassy ones have 0.15 to 0.4 of it, and some lie between.", "The hybrid's gaps of these glasses can miss those of real films by about 2 eV either way. Silica's is 9.9 eV against a measured 8.9 (Afanas'ev and Stesmans, 2000), and MgO's barriers on GaN are 2.3 eV for holes and 0.1 for electrons, against a measured 1.2 and 2.8 (Supardan and colleagues, 2019)."], "quench_ps": 14.1, "partly_crystallised": false, "density_g_cm3": 3.824, "optical_permittivity_zz": 2.635, "gap_ev": {"r2scan": 4.602, "hse06": 5.607, "dielectric_dependent_pbe0": 7.554, "dielectric_dependent_pbe0_with_vibrations": 7.303}, "cations": {"Ba": {"anions_around": 6.625, "median_bond_angstrom": 2.803}, "Si": {"anions_around": 4.0, "median_bond_angstrom": 1.636}}, "largest_force_left_ev_angstrom": 0.179, "structure_from_learned_potential": {"lattice_angstrom": [[12.186, 0.0, 0.0], [0.0, 12.186, 0.0], [0.0, 0.0, 12.186]], "sites_fractional": [["Ba", 0.9931, 0.0029, 0.029], ["O", 0.058, 0.845, 0.6795], ["O", 0.0611, 0.3033, 0.049], ["Ba", 0.5657, 0.35, 0.9525], ["Si", 0.1907, 0.7487, 0.442], ["O", 0.9188, 0.3254, 0.6268], ["O", 0.4793, 0.225, 0.8112], ["Si", 0.9701, 0.4556, 0.6232], ["O", 0.0581, 0.7769, 0.4616], ["O", 0.2253, 0.8306, 0.5494], ["O", 0.4788, 0.2267, 0.5695], ["Si", 0.483, 0.049, 0.0515], ["O", 0.6458, 0.7717, 0.7523], ["O", 0.8744, 0.258, 0.4161], ["Si", 0.9474, 0.2398, 0.5248], ["Ba", 0.2644, 0.8947, 0.7735], ["Si", 0.0746, 0.4412, 0.0496], ["O", 0.7496, 0.81, 0.9407], ["Ba", 0.9353, 0.0367, 0.3569], ["Si", 0.4035, 0.3402, 0.5768], ["O", 0.3347, 0.4766, 0.2449], ["Ba", 0.5709, 0.6676, 0.9857], ["Si", 0.4108, 0.038, 0.2859], ["O", 0.7709, 0.1436, 0.7476], ["O", 0.6013, 0.842, 0.5519], ["O", 0.268, 0.2269, 0.8729], ["O", 0.4595, 0.8602, 0.72], ["Si", 0.528, 0.5405, 0.691], ["O", 0.2074, 0.1463, 0.0747], ["O", 0.7623, 0.6235, 0.8473], ["O", 0.0365, 0.4822, 0.9306], ["O", 0.209, 0.4639, 0.0564], ["Si", 0.3568, 0.207, 0.7693], ["Ba", 0.4258, 0.6267, 0.3484], ["O", 0.6007, 0.0889, 0.0049], ["Si", 0.5481, 0.7848, 0.6618], ["O", 0.8764, 0.5125, 0.7044], ["O", 0.9082, 0.1191, 0.5775], ["Si", 0.2092, 0.9124, 0.2464], ["Ba", 0.9057, 0.2789, 0.8499], ["O", 0.2777, 0.0228, 0.2993], ["Ba", 0.5797, 0.05, 0.7694], ["Si", 0.294, 0.4029, 0.1451], ["Si", 0.7233, 0.1239, 0.0762], ["Si", 0.7573, 0.7581, 0.8223], ["O", 0.3327, 0.0906, 0.7124], ["Ba", 0.2251, 0.4623, 0.8192], ["O", 0.7437, 0.9335, 0.4087], ["O", 0.4904, 0.9146, 0.0622], ["Si", 0.0926, 0.8708, 0.5534], ["Si", 0.2547, 0.1185, 0.9538], ["Ba", 0.6855, 0.8375, 0.2323], ["Si", 0.8423, 0.0607, 0.678], ["O", 0.0369, 0.1662, 0.2119], ["O", 0.6814, 0.2404, 0.1257], ["O", 0.6016, 0.0566, 0.5301], ["O", 0.2069, 0.3132, 0.2087], ["O", 0.2357, 0.8105, 0.3311], ["O", 0.0145, 0.8381, 0.8937], ["O", 0.3831, 0.0727, 0.9677], ["O", 0.3315, 0.3497, 0.4701], ["O", 0.0791, 0.9915, 0.5114], ["O", 0.8623, 0.7873, 0.7468], ["O", 0.4755, 0.45, 0.605], ["O", 0.3251, 0.311, 0.6853], ["O", 0.6232, 0.251, 0.4132], ["O", 0.5869, 0.5131, 0.1262], ["Si", 0.7631, 0.5111, 0.7724], ["O", 0.7579, 0.0273, 0.16], ["O", 0.9538, 0.4922, 0.4989], ["Si", 0.4173, 0.8497, 0.1562], ["Si", 0.9659, 0.8661, 0.7762], ["O", 0.0853, 0.9302, 0.2172], ["O", 0.3891, 0.343, 0.0783], ["O", 0.4519, 0.0992, 0.1731], ["O", 0.6297, 0.6332, 0.3149], ["O", 0.5067, 0.6601, 0.6299], ["O", 0.4593, 0.9125, 0.273], ["O", 0.8257, 0.1477, 0.9949], ["O", 0.0752, 0.2421, 0.4955], ["O", 0.4522, 0.1107, 0.3879], ["O", 0.4541, 0.7273, 0.1562], ["Ba", 0.8701, 0.3155, 0.2049], ["Si", 0.5486, 0.1651, 0.4726], ["O", 0.662, 0.5186, 0.6822], ["O", 0.4832, 0.5337, 0.8138], ["O", 0.0046, 0.4902, 0.1484], ["O", 0.752, 0.6498, 0.1377], ["Ba", 0.2416, 0.1317, 0.511], ["O", 0.9287, 0.9953, 0.7608], ["Ba", 0.9203, 0.653, 0.0144], ["Ba", 0.1448, 0.4394, 0.401], ["Si", 0.1273, 0.2281, 0.143], ["Ba", 0.7469, 0.4341, 0.4734], ["O", 0.7629, 0.9642, 0.6266], ["O", 0.7377, 0.4563, 0.2672], ["O", 0.2891, 0.8825, 0.1401], ["O", 0.0899, 0.4592, 0.6739], ["Ba", 0.5307, 0.3329, 0.2426], ["O", 0.1756, 0.0286, 0.9041], ["O", 0.7485, 0.4121, 0.8557], ["Si", 0.6795, 0.5632, 0.2121], ["Si", 0.6814, 0.9463, 0.5212], ["O", 0.2332, 0.6281, 0.4454]]}, "structure_after_r2scan": {"lattice_angstrom": [[11.688, -0.84, -0.29], [-0.84, 12.348, -0.137], [-0.29, -0.137, 11.787]], "sites_fractional": [["Ba", 0.9618, 0.9956, 0.9932], ["O", 0.9897, 0.8332, 0.6213], ["O", 0.048, 0.3323, 0.0866], ["Ba", 0.5708, 0.3308, 0.9297], ["Si", 0.1705, 0.7552, 0.4167], ["O", 0.9728, 0.3569, 0.6604], ["O", 0.4653, 0.1691, 0.7938], ["Si", 0.999, 0.4938, 0.6268], ["O", 0.0282, 0.7269, 0.4291], ["O", 0.1708, 0.8719, 0.4968], ["O", 0.5183, 0.2318, 0.5609], ["Si", 0.4634, 0.0757, 0.0753], ["O", 0.6172, 0.7395, 0.8401], ["O", 0.8705, 0.2754, 0.4602], ["Si", 0.979, 0.274, 0.5484], ["Ba", 0.2301, 0.8866, 0.7461], ["Si", 0.1072, 0.461, 0.0621], ["O", 0.8006, 0.81, 0.9869], ["Ba", 0.8322, 0.0951, 0.3513], ["Si", 0.4249, 0.3203, 0.5588], ["O", 0.3789, 0.5015, 0.2452], ["Ba", 0.5192, 0.6017, 0.0263], ["Si", 0.3758, 0.0176, 0.2956], ["O", 0.7911, 0.1443, 0.7295], ["O", 0.6142, 0.8483, 0.6463], ["O", 0.2589, 0.2191, 0.8472], ["O", 0.4349, 0.8289, 0.7723], ["Si", 0.5349, 0.532, 0.6945], ["O", 0.1556, 0.1722, 0.0435], ["O", 0.7936, 0.6247, 0.8774], ["O", 0.0555, 0.4895, 0.9398], ["O", 0.2471, 0.4608, 0.0462], ["Si", 0.3392, 0.1811, 0.741], ["Ba", 0.4712, 0.6999, 0.3456], ["O", 0.5901, 0.1356, 0.0492], ["Si", 0.5339, 0.7677, 0.7278], ["O", 0.8976, 0.5413, 0.7021], ["O", 0.9678, 0.1453, 0.5951], ["Si", 0.1667, 0.8871, 0.2025], ["Ba", 0.9141, 0.2941, 0.8726], ["O", 0.235, 0.0008, 0.2714], ["Ba", 0.6075, 0.0354, 0.8126], ["Si", 0.3293, 0.4129, 0.1483], ["Si", 0.7356, 0.1332, 0.0931], ["Si", 0.7575, 0.7494, 0.8696], ["O", 0.2741, 0.082, 0.6649], ["Ba", 0.2404, 0.443, 0.8062], ["O", 0.6427, 0.8699, 0.4193], ["O", 0.4603, 0.946, 0.0504], ["Si", 0.0234, 0.8479, 0.4902], ["Si", 0.2377, 0.1291, 0.949], ["Ba", 0.8055, 0.8204, 0.2391], ["Si", 0.8656, 0.0706, 0.6617], ["O", 0.0451, 0.1755, 0.2413], ["O", 0.7624, 0.2384, 0.1778], ["O", 0.5738, 0.0274, 0.5631], ["O", 0.2371, 0.3178, 0.2077], ["O", 0.186, 0.788, 0.2851], ["O", 0.0213, 0.827, 0.8457], ["O", 0.3679, 0.1265, 0.0023], ["O", 0.3562, 0.3156, 0.4409], ["O", 0.9654, 0.9331, 0.4179], ["O", 0.8101, 0.8009, 0.7543], ["O", 0.4976, 0.4439, 0.5872], ["O", 0.3447, 0.2964, 0.6681], ["O", 0.6279, 0.1652, 0.3927], ["O", 0.6591, 0.4748, 0.1068], ["Si", 0.7861, 0.5279, 0.7796], ["O", 0.7578, 0.0205, 0.151], ["O", 0.9612, 0.4931, 0.4952], ["Si", 0.3866, 0.854, 0.1272], ["Si", 0.9415, 0.8597, 0.7438], ["O", 0.0373, 0.884, 0.1564], ["O", 0.4256, 0.365, 0.0791], ["O", 0.4376, 0.1028, 0.2069], ["O", 0.6388, 0.6563, 0.2248], ["O", 0.4966, 0.6497, 0.6584], ["O", 0.4164, 0.9011, 0.2626], ["O", 0.7912, 0.1411, 0.9704], ["O", 0.1014, 0.2969, 0.4947], ["O", 0.4092, 0.0685, 0.4213], ["O", 0.4199, 0.7369, 0.1223], ["Ba", 0.9161, 0.4155, 0.2751], ["Si", 0.5377, 0.1243, 0.4823], ["O", 0.6762, 0.5465, 0.6923], ["O", 0.4818, 0.4921, 0.8111], ["O", 0.0833, 0.5326, 0.1693], ["O", 0.8468, 0.611, 0.1908], ["Ba", 0.1766, 0.1173, 0.4616], ["O", 0.932, 0.9926, 0.7477], ["Ba", 0.9873, 0.678, 0.0333], ["Ba", 0.2162, 0.466, 0.4112], ["Si", 0.1198, 0.2427, 0.1529], ["Ba", 0.7368, 0.404, 0.5248], ["O", 0.7856, 0.9878, 0.5698], ["O", 0.7136, 0.4792, 0.3257], ["O", 0.2514, 0.8673, 0.0985], ["O", 0.1286, 0.5364, 0.6673], ["Ba", 0.5642, 0.3143, 0.2483], ["O", 0.1755, 0.0161, 0.9022], ["O", 0.7592, 0.4103, 0.8311], ["Si", 0.7156, 0.5561, 0.2119], ["Si", 0.653, 0.927, 0.5408], ["O", 0.2608, 0.6774, 0.4505]]}, "run_times": ["r²SCAN and HSE06 on the channel's crystal in our DFT code (4 atoms): 11 s on 16 vCPUs (Intel Xeon).", "melt, quench and vibrations of the glass with PET-MAD, 6 runs (104 atoms): 977 to 2,021 s each on 4 vCPUs (AMD EPYC, Intel Xeon).", "r²SCAN relaxation of the glass in our DFT code, 6 runs (104 atoms): 149 to 1,485 s each on 16 vCPUs (AMD EPYC, Intel Xeon).", "levels of the glass in our DFT code, once with HSE06 and twice with dielectric-dependent PBE0, 6 runs (104 atoms): 160 to 282 s each on 16 vCPUs (AMD EPYC).", "melt and quench of the insulator on the channel with PET-MAD, 10 runs (289 atoms): 1,149 to 2,038 s each on 16 vCPUs (AMD EPYC).", "r²SCAN relaxation of the stack in our DFT code, 10 runs (379 atoms): 399 to 602 s each on 16 vCPUs (AMD EPYC)."]}